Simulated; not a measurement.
{"formula": "Sc2Ru5GaSi2", "space_group": "P4/mbm", "property": "dilute substitutional solute", "of": {"solute": "Ir"}, "method": {"name": "r²SCAN supercell, relaxed in a fixed cell and corrected for its strain", "program": "dft", "known_error": "In pure non-magnetic metals, plain r²SCAN missed 22 measured heats of solution by 0.13 eV on average and up to 0.5, 32 changes of volume by 0.6 Å³ and up to 3.8, with transition metals' the worst, and 18 bindings with a vacancy by 0.07 eV and up to 0.2, and all three heats at saturation were 0.3 to 0.7 eV too high; no compound was checked."}, "notes": ["One atom of Ir took the place of one of Ru or Ga or Sc or Si in a supercell of 60 atoms that repeats every 9.5 Å, and the atoms were relaxed in the fixed cell. Each of five unlike sites was calculated.", "An element's sites are numbered in the order in which the structure lists them."], "structure": {"cell": {"a": 9.675, "c": 3.159}, "sites": [["Sc", "4g", 0.1715, 0.6715, 0], ["Ru", "2c", 0, 0.5, 0.5], ["Ru", "8j", 0.0692, 0.2038, 0.5], ["Ga", "2a", 0, 0, 0], ["Si", "4g", 0.3703, 0.8703, 0]], "relaxed_in": "r²SCAN", "starting_structure": "a calculated one from the Alexandria database"}, "values": {"replaces": "Ru", "site": ["Ru", "8j", 0.0692, 0.2038, 0.5], "heat_of_solution_from_its_element_eV": -0.97, "chemical_potential_of_the_replaced_atom_for_that_heat_from_its_element_eV": -0.24, "heat_of_solution_at_saturation_eV": -0.11, "change_of_volume_Å3_per_solute_atom": 0.2}, "ground_state": {"method": "r²SCAN", "program": "dft", "energy_above_hull_meV_per_atom": 0, "magnetic_order": "none"}, "notes_on_the_results": {"notes": ["Its heat of solution on Ru2 is −0.97 eV, counted from fcc Ir (space group Fm-3m), so dissolving it gives off heat. That is for the growth of the host that favours the solute most, with a chemical potential, counted from the element at 0 K, of −0.24 eV for Ru, in equilibrium with solid RuGa₂ from the Materials Project and solid ScRuSi from the Materials Project. The heat would be −0.66 eV on Ru1, 0.67 eV on Ga, 0.96 eV on Sc and 1.64 eV on Si, in the growth that favours each. So those differences needn't be site preferences. The Ir prefers the site of Ru2 to that of Ga by 2.12 eV where the host is grown poorest in Ru, the site of Ru2 to that of Ga by 1.40 eV where it is poorest in Ga, the site of Ru2 to that of Sc by 1.76 eV where it is poorest in Sc, and the site of Ru2 to that of Ga by 1.56 eV where it is poorest in Si. At saturation the heat on Ru2 is −0.11 eV, with chemical potentials, counted from the elements at 0 K, of −0.72 eV for Ir and −0.10 eV for Ru, in equilibrium with solid RuGa₂ from the Materials Project, solid ScRu₄Si₂ (structure by analogy), solid ScIr from the Materials Project and solid ScIrSi from the Materials Project. That heat depends on how stable solid ScRu₄Si₂ really is, for which only a predicted structure was used. With little or no cost even then, it may dissolve far beyond the dilute limit, or form a compound that isn't listed.", "With the Ir on Ru2, relaxing moves the nearest atoms: 2 Si by 0.02 Å outwards; 2 Ga by 0.01 Å outwards. The Ir stays on the site, and as nearest neighbours has 2 Si at 2.35 Å and 2 Ga at 2.63 Å. By the cell's stress and the host's bulk modulus, each atom of Ir would hardly change the crystal's volume, by 0.2 Å³. The Ir has next to no moment.", "On Ru1 the Ir would change the volume by +0.8 Å³, and has 4 Si at 2.40 Å and 4 Sc at 2.85 Å. On Ga it would change the volume by +2.5 Å³, and has 8 Ru at 2.62 Å and 2 Ga at 3.10 Å. On Sc it would change the volume by −5.7 Å³, and has 3 Si at 2.60 to 3.01 Å, 10 Ru at 2.83 to 2.93 Å and 2 Sc at 3.05 Å. On Si it would change the volume by +7.7 Å³, and has 6 Ru at 2.45 to 2.53 Å and 1 Sc at 2.64 Å.", "No site between the atoms was calculated. Each cell was relaxed again after the Ir had been pushed 0.3 Å off its place, so that no symmetry could hold it. That gained no more than 0.02 eV. A lower form may still have been missed. Zero-point motion and the entropy of vibrations are left out."]}, "run_times": {"this_property": ["Choice of a supercell: 2 s on 16 vCPUs (AMD EPYC).", "r²SCAN single point, 13 runs: from 14 s (20 atoms, 450 k-points) to 3.1 min (60 atoms, 150 k-points) on 16 vCPUs (Intel Xeon), summing to 19 min.", "r²SCAN relaxation in a fixed cell, 15 runs (60 atoms, 3×3×3 k-mesh): from 22 s (5 steps) to 3.2 min (6 steps) on 16 vCPUs (Intel Xeon), summing to 21 min.", "Together these used 11 vCPU-hours.", "Its runs, timed or not, include those on the perfect crystal, but not any shared ones behind its elements' energies and its competing phases."]}}